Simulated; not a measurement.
{"series": "Permittivity and gap: rutile TiO₂ with n times 1 Ge for Ti, with its cations in a quasi-random order, stress-free", "what_changes": "the share", "about": "These values are gathered from the members' own records, and the series may have further members that aren't given here. A pair of members is compared in the methods that have both. The methods disagree on it if two put it in opposite orders, each by more than any stated margin, and it's otherwise too close to tell if one is within that margin. Signs are counted likewise. A percentage is null where the mean size is within the margin. Agreement between methods doesn't show that they're right.", "quantities": [{"quantity": "1000 over the mean static permittivity", "methods_and_checks": [{"for": ["n = 0"], "about": "DFT in VASP at 0 K, in small ordered cells, from structures that the learned potential PET-MAD proposed. Each functional has its own relaxations. A ferroelectric cell's permittivity is that of one frozen domain. So a dopant or strain that makes it more polar can lower it here, and yet raise it at room temperature, by bringing the Curie point nearer. No such permittivity has a check against measurements. Of the checks against measurements that bear on such cells, r²SCAN+rVV10 passed 1 and missed 2, as the members' records say. Undoped rutile TiO₂ is much too soft here. Its permittivity in r²SCAN+rVV10 is about 270 along a and 440 along c, against a measured 90 and 167 at room temperature, and 115 and 251 at 4 K (Samara and Peercy). So it probably turns polar too readily with strain or dopants. In PBEsol even the stress-free crystal distorts, by its vibration at (½, ½, ¼), which the real one doesn't."}, {"for": ["n = 1 in 16 formula units, Ti₁₅GeO₃₂", "n = 1 in 8 formula units, Ti₇GeO₁₆", "n = 2 in 8 formula units, Ti₆Ge₂O₁₆", "n = 3 in 8 formula units, Ti₅Ge₃O₁₆", "n = 4 in 8 formula units, Ti₄Ge₄O₁₆", "n = 5 in 8 formula units, Ti₃Ge₅O₁₆", "n = 6 in 8 formula units, Ti₂Ge₆O₁₆", "n = 7 in 8 formula units, TiGe₇O₁₆"], "about": "DFT in VASP at 0 K, in small ordered cells, from structures that the learned potential PET-MAD proposed. Each functional has its own relaxations. A ferroelectric cell's permittivity is that of one frozen domain. So a dopant or strain that makes it more polar can lower it here, and yet raise it at room temperature, by bringing the Curie point nearer. No such permittivity has a check against measurements. Of the checks against measurements that bear on such cells, r²SCAN+rVV10 passed 1 and missed 3, as the members' records say. It missed the check of changes with doping and alloying. A doped cell is one arrangement in one shape of cell, either of which can decide the sign of a change. Undoped rutile TiO₂ is much too soft here. Its permittivity in r²SCAN+rVV10 is about 270 along a and 440 along c, against a measured 90 and 167 at room temperature, and 115 and 251 at 4 K (Samara and Peercy). So it probably turns polar too readily with strain or dopants. In PBEsol even the stress-free crystal distorts, by its vibration at (½, ½, ¼), which the real one doesn't."}], "members": [{"member": "n = 0", "note": "Its own record lists a doubt.", "r²SCAN+rVV10": 3.1, "PBEsol": 2.1, "LDA": 4.1}, {"member": "n = 1 in 16 formula units, Ti₁₅GeO₃₂", "note": "Its own record lists a doubt.", "r²SCAN+rVV10": 4.7, "PBEsol": 2.3, "LDA": 5.7}, {"member": "n = 1 in 8 formula units, Ti₇GeO₁₆", "r²SCAN+rVV10": 7.3, "PBEsol": 6.2, "LDA": 7.4}, {"member": "n = 2 in 8 formula units, Ti₆Ge₂O₁₆", "note": "As the cell repeats, its added Ge atoms form endless rows of sites under 4.7 Å apart. By formal charges, its ions' shifts give a polarisation in µC/cm² of 0.6 in r²SCAN+rVV10, 2.2 in PBEsol and 0.1 in the LDA. Its own record lists a doubt.", "r²SCAN+rVV10": 4.9, "PBEsol": 7.0, "LDA": 3.9}, {"member": "n = 3 in 8 formula units, Ti₅Ge₃O₁₆", "note": "As the cell repeats, its added Ge atoms form endless rows of sites under 4.7 Å apart.", "r²SCAN+rVV10": 19.2, "PBEsol": 18.1, "LDA": 19.9}, {"member": "n = 4 in 8 formula units, Ti₄Ge₄O₁₆", "note": "As the cell repeats, its added Ge atoms form an endless network of sites under 4.7 Å apart. By formal charges, its ions' shifts give a polarisation in µC/cm² of 3.3 in r²SCAN+rVV10, 5.8 in PBEsol and 4.6 in the LDA. Its own record lists a doubt.", "r²SCAN+rVV10": 18.1, "PBEsol": 23.1, "LDA": 23.3}, {"member": "n = 5 in 8 formula units, Ti₃Ge₅O₁₆", "note": "As the cell repeats, its remaining Ti atoms form endless rows of sites under 4.7 Å apart.", "r²SCAN+rVV10": 30.9, "PBEsol": 24.8, "LDA": 30.0}, {"member": "n = 6 in 8 formula units, Ti₂Ge₆O₁₆", "note": "As the cell repeats, its remaining Ti atoms form endless rows of sites under 4.7 Å apart. Its own record lists a doubt.", "r²SCAN+rVV10": 28.6, "PBEsol": 9.2, "LDA": 18.3}, {"member": "n = 7 in 8 formula units, TiGe₇O₁₆", "r²SCAN+rVV10": 58.5, "PBEsol": 50.7, "LDA": 55.8}], "agreement": {"margin": 0.6, "all methods": {"on_each_member's_sign": {"agree": 9, "disagree": 0}, "on_each_pair's_order": {"agree": 29, "disagree": 5, "too_close_to_tell": 2}}, "PBEsol against r²SCAN+rVV10": {"on_each_member's_sign": {"agree": 9, "disagree": 0}, "on_each_pair's_order": {"agree": 30, "disagree": 4, "too_close_to_tell": 2}, "mean_difference": -3.53, "mean_absolute_difference_as_percent_of_the_mean_size": 26.2, "mean_absolute_difference_in_changes_between_members_as_percent_of_their_mean_size": 38.6}, "LDA against r²SCAN+rVV10": {"on_each_member's_sign": {"agree": 9, "disagree": 0}, "on_each_pair's_order": {"agree": 31, "disagree": 3, "too_close_to_tell": 2}, "mean_difference": -0.767, "mean_absolute_difference_as_percent_of_the_mean_size": 13.1, "mean_absolute_difference_in_changes_between_members_as_percent_of_their_mean_size": 21.9}}}, {"quantity": "the permittivity between fields of ±1 MV/cm along the most polarisable axis", "methods_and_checks": [{"for": ["n = 0"], "about": "DFT in VASP at 0 K, in small ordered cells, from structures that the learned potential PET-MAD proposed. Each functional has its own relaxations. Of the checks against measurements that bear on such cells, r²SCAN+rVV10 passed none and missed 1, as the members' records say."}, {"for": ["n = 1 in 16 formula units, Ti₁₅GeO₃₂", "n = 1 in 8 formula units, Ti₇GeO₁₆", "n = 2 in 8 formula units, Ti₆Ge₂O₁₆", "n = 3 in 8 formula units, Ti₅Ge₃O₁₆", "n = 4 in 8 formula units, Ti₄Ge₄O₁₆", "n = 5 in 8 formula units, Ti₃Ge₅O₁₆", "n = 6 in 8 formula units, Ti₂Ge₆O₁₆", "n = 7 in 8 formula units, TiGe₇O₁₆"], "about": "DFT in VASP at 0 K, in small ordered cells, from structures that the learned potential PET-MAD proposed. Each functional has its own relaxations. Of the checks against measurements that bear on such cells, r²SCAN+rVV10 passed none and missed 1, as the members' records say. A doped cell is one arrangement in one shape of cell, either of which can decide the sign of a change."}], "members": [{"member": "n = 0", "note": "Its own record lists a doubt.", "r²SCAN+rVV10": 304.0, "PBEsol": 415.0, "LDA": 272.0}, {"member": "n = 1 in 16 formula units, Ti₁₅GeO₃₂", "note": "Its own record lists a doubt.", "r²SCAN+rVV10": 220.0, "PBEsol": 291.0, "LDA": 201.0}, {"member": "n = 1 in 8 formula units, Ti₇GeO₁₆", "r²SCAN+rVV10": 142.0, "PBEsol": 171.0, "LDA": 142.0}, {"member": "n = 2 in 8 formula units, Ti₆Ge₂O₁₆", "note": "As the cell repeats, its added Ge atoms form endless rows of sites under 4.7 Å apart. The field switches it in PBEsol. Its own record lists a doubt.", "r²SCAN+rVV10": 154.0, "PBEsol": 192.0, "LDA": 151.0}, {"member": "n = 3 in 8 formula units, Ti₅Ge₃O₁₆", "note": "As the cell repeats, its added Ge atoms form endless rows of sites under 4.7 Å apart.", "r²SCAN+rVV10": 56.2, "PBEsol": 59.5, "LDA": 53.4}, {"member": "n = 4 in 8 formula units, Ti₄Ge₄O₁₆", "note": "As the cell repeats, its added Ge atoms form an endless network of sites under 4.7 Å apart. The field switches it in r²SCAN+rVV10 and the LDA. Its own record lists a doubt.", "r²SCAN+rVV10": 88.0, "PBEsol": 46.8, "LDA": 94.7}, {"member": "n = 5 in 8 formula units, Ti₃Ge₅O₁₆", "note": "As the cell repeats, its remaining Ti atoms form endless rows of sites under 4.7 Å apart.", "r²SCAN+rVV10": 37.4, "PBEsol": 47.0, "LDA": 37.9}, {"member": "n = 6 in 8 formula units, Ti₂Ge₆O₁₆", "note": "As the cell repeats, its remaining Ti atoms form endless rows of sites under 4.7 Å apart. Its own record lists a doubt.", "r²SCAN+rVV10": 41.9, "PBEsol": 67.9, "LDA": 54.8}, {"member": "n = 7 in 8 formula units, TiGe₇O₁₆", "r²SCAN+rVV10": 18.5, "PBEsol": 22.3, "LDA": 19.9}], "agreement": {"margin": 8.2, "all methods": {"on_each_member's_sign": {"agree": 9, "disagree": 0}, "on_each_pair's_order": {"agree": 31, "disagree": 3, "too_close_to_tell": 2}}, "PBEsol against r²SCAN+rVV10": {"on_each_member's_sign": {"agree": 9, "disagree": 0}, "on_each_pair's_order": {"agree": 31, "disagree": 3, "too_close_to_tell": 2}, "mean_difference": 27.8, "mean_absolute_difference_as_percent_of_the_mean_size": 31.3, "mean_absolute_difference_in_changes_between_members_as_percent_of_their_mean_size": 45.0}, "LDA against r²SCAN+rVV10": {"on_each_member's_sign": {"agree": 9, "disagree": 0}, "on_each_pair's_order": {"agree": 34, "disagree": 0, "too_close_to_tell": 2}, "mean_difference": -3.92, "mean_absolute_difference_as_percent_of_the_mean_size": 7.4, "mean_absolute_difference_in_changes_between_members_as_percent_of_their_mean_size": 13.4}}}, {"quantity": "the gap, in eV", "methods_and_checks": [{"for": ["n = 0"], "about": "DFT in VASP at 0 K, in small ordered cells, from structures that the learned potential PET-MAD proposed. Each functional has its own relaxations, but for the hybrids and any G₀W₀, which are on the r²SCAN+rVV10 structures. Of the checks against measurements that bear on such cells, HSE06 passed 1 and missed none, as the members' records say."}, {"for": ["n = 1 in 16 formula units, Ti₁₅GeO₃₂", "n = 1 in 8 formula units, Ti₇GeO₁₆", "n = 2 in 8 formula units, Ti₆Ge₂O₁₆", "n = 3 in 8 formula units, Ti₅Ge₃O₁₆", "n = 4 in 8 formula units, Ti₄Ge₄O₁₆", "n = 5 in 8 formula units, Ti₃Ge₅O₁₆", "n = 6 in 8 formula units, Ti₂Ge₆O₁₆", "n = 7 in 8 formula units, TiGe₇O₁₆"], "about": "DFT in VASP at 0 K, in small ordered cells, from structures that the learned potential PET-MAD proposed. Each functional has its own relaxations, but for the hybrids and any G₀W₀, which are on the r²SCAN+rVV10 structures. Of the checks against measurements that bear on such cells, HSE06 passed 1 and missed none, as the members' records say. A doped cell is one arrangement in one shape of cell, either of which can decide the sign of a change."}], "members": [{"member": "n = 0", "note": "Its own record lists a doubt.", "r²SCAN+rVV10": 2.21, "PBEsol": 1.87, "LDA": 1.84, "HSE06": 3.4, "dielectric-dependent hybrid": 3.0, "G₀W₀": 3.56}, {"member": "n = 1 in 16 formula units, Ti₁₅GeO₃₂", "note": "Its own record lists a doubt.", "r²SCAN+rVV10": 2.16, "PBEsol": 1.78, "LDA": 1.75, "HSE06": 3.33, "dielectric-dependent hybrid": 2.97}, {"member": "n = 1 in 8 formula units, Ti₇GeO₁₆", "r²SCAN+rVV10": 2.23, "PBEsol": 1.87, "LDA": 1.8, "HSE06": 3.46, "dielectric-dependent hybrid": 3.13}, {"member": "n = 2 in 8 formula units, Ti₆Ge₂O₁₆", "note": "As the cell repeats, its added Ge atoms form endless rows of sites under 4.7 Å apart. Its own record lists a doubt.", "r²SCAN+rVV10": 2.08, "PBEsol": 1.68, "LDA": 1.62, "HSE06": 3.32, "dielectric-dependent hybrid": 3.03}, {"member": "n = 3 in 8 formula units, Ti₅Ge₃O₁₆", "note": "As the cell repeats, its added Ge atoms form endless rows of sites under 4.7 Å apart.", "r²SCAN+rVV10": 2.08, "PBEsol": 1.67, "LDA": 1.62, "HSE06": 3.35, "dielectric-dependent hybrid": 3.17}, {"member": "n = 4 in 8 formula units, Ti₄Ge₄O₁₆", "note": "As the cell repeats, its added Ge atoms form an endless network of sites under 4.7 Å apart. Its own record lists a doubt.", "r²SCAN+rVV10": 1.96, "PBEsol": 1.54, "LDA": 1.49, "HSE06": 3.25, "dielectric-dependent hybrid": 3.16}, {"member": "n = 5 in 8 formula units, Ti₃Ge₅O₁₆", "note": "As the cell repeats, its remaining Ti atoms form endless rows of sites under 4.7 Å apart.", "r²SCAN+rVV10": 2.09, "PBEsol": 1.61, "LDA": 1.58, "HSE06": 3.42, "dielectric-dependent hybrid": 3.44}, {"member": "n = 6 in 8 formula units, Ti₂Ge₆O₁₆", "note": "As the cell repeats, its remaining Ti atoms form endless rows of sites under 4.7 Å apart. Its own record lists a doubt.", "r²SCAN+rVV10": 2.29, "PBEsol": 1.78, "LDA": 1.76, "HSE06": 3.69, "dielectric-dependent hybrid": 3.84}, {"member": "n = 7 in 8 formula units, TiGe₇O₁₆", "r²SCAN+rVV10": 2.4, "PBEsol": 1.87, "LDA": 1.86, "HSE06": 3.86, "dielectric-dependent hybrid": 4.2}], "agreement": {"margin": 0.02, "all methods": {"on_each_member's_sign": {"agree": 9, "disagree": 0}, "on_each_pair's_order": {"agree": 14, "disagree": 17, "too_close_to_tell": 5}}, "PBEsol against r²SCAN+rVV10": {"on_each_member's_sign": {"agree": 9, "disagree": 0}, "on_each_pair's_order": {"agree": 27, "disagree": 2, "too_close_to_tell": 7}, "mean_difference": -0.426, "mean_absolute_difference_as_percent_of_the_mean_size": 19.6, "mean_absolute_difference_in_changes_between_members_as_percent_of_their_mean_size": 50.9}, "LDA against r²SCAN+rVV10": {"on_each_member's_sign": {"agree": 9, "disagree": 0}, "on_each_pair's_order": {"agree": 28, "disagree": 2, "too_close_to_tell": 6}, "mean_difference": -0.464, "mean_absolute_difference_as_percent_of_the_mean_size": 21.4, "mean_absolute_difference_in_changes_between_members_as_percent_of_their_mean_size": 43.1}, "HSE06 against r²SCAN+rVV10": {"on_each_member's_sign": {"agree": 9, "disagree": 0}, "on_each_pair's_order": {"agree": 28, "disagree": 1, "too_close_to_tell": 7}, "mean_difference": 1.29, "mean_absolute_difference_as_percent_of_the_mean_size": 59.4, "mean_absolute_difference_in_changes_between_members_as_percent_of_their_mean_size": 72.6}, "dielectric-dependent hybrid against r²SCAN+rVV10": {"on_each_member's_sign": {"agree": 9, "disagree": 0}, "on_each_pair's_order": {"agree": 19, "disagree": 12, "too_close_to_tell": 5}, "mean_difference": 1.16, "mean_absolute_difference_as_percent_of_the_mean_size": 53.5, "mean_absolute_difference_in_changes_between_members_as_percent_of_their_mean_size": 263.7}}}]}